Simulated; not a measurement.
{"formula": "Mg6SnO8", "space_group": "Fm-3m", "property": "Seebeck coefficient against doping and temperature", "of": {"carriers": "electrons"}, "method": {"name": "Boltzmann equation at a constant relaxation time, on HSE06's bands with spin–orbit coupling, as our own script fitted them to its levels and r²SCAN's", "program": "The DFT code and BoltzTraP2 26.3.1", "known_error": "In our only tests with gaps over 1 eV in r²SCAN, on three oxides and TiCoSb, whose gaps reach 2.2 eV, it fell short of all 14 measured coefficients, typically by a third."}, "notes": ["BoltzTraP2 interpolated the bands from 69 k-points that symmetry leaves distinct, and misses further points near the edges by about 1 meV.", "Each mass is that of one parabolic band with as many electrons and the same conductivity or Seebeck coefficient.", "While one sign of carrier conducts, the coefficient depends on how the relaxation time changes with energy, and not on its length. The second set of values has scattering in proportion to the density of states, which in doped crystals missed measurements by more, nearly always falling short, and sometimes had the wrong sign.", "The highest power factor is sought among the dopings of 10¹⁷ to 10²¹ per cm³ that give the coefficient the carriers' own sign, and leave the Fermi level within 0.5 eV of the gap.", "Doping only moves the Fermi level in the static crystal's bands, which is crude at 10²¹ per cm³. Phonon drag and polarons are left out, and whether the crystal can be so doped or so heated isn't calculated.", "The remaining notes are on the crystal's structure and ground state.", "The gap in r²SCAN is typically 20 to 30% too narrow, by our tests."], "caution": "Some of these results are doubtful; see the notes after them.", "values": {"net_doping_per_cm3": [1e+18, 1e+19, 1e+20, 1e+21], "seebeck_coefficient_microvolt_per_K": {"300 K": [-361, -174, -50, null], "600 K": [-450, -257, -95, null], "900 K": [-504, -308, -132, null]}, "seebeck_coefficient_with_scattering_by_density_of_states_microvolt_per_K": {"300 K": [-312, -135, -31, null], "600 K": [-402, -211, -63, null], "900 K": [-454, -260, -92, null]}, "conductivity_over_relaxation_time_1e18_per_ohm_m_s": {"300 K": [0.078, 0.78, 7.3, null], "600 K": [0.076, 0.76, 7.2, null], "900 K": [0.074, 0.74, 7.1, null]}, "fermi_level_above_the_conduction_band_bottom_eV": {"300 K": [-0.04, 0.03, 0.21, null], "600 K": [-0.14, -0.01, 0.2, null], "900 K": [-0.26, -0.07, 0.18, null]}, "conductivity_mass_in_electron_masses": {"300 K": [0.36, 0.36, 0.38, null], "600 K": [0.37, 0.37, 0.39, null], "900 K": [0.38, 0.38, 0.4, null]}, "seebeck_mass_in_electron_masses": {"300 K": [0.36, 0.36, 0.36, null], "600 K": [0.36, 0.36, 0.37, null], "900 K": [0.36, 0.36, 0.37, null]}, "highest_power_factor_over_relaxation_time_1e10_W_per_m_K2_s": {"300 K": 2.5, "600 K": 6.9, "900 K": 12}, "doping_at_that_power_factor_per_cm3": {"300 K": 2e+19, "600 K": 5e+19, "900 K": 1e+20}, "seebeck_coefficient_at_that_power_factor_microvolt_per_K": {"300 K": -129, "600 K": -131, "900 K": -135}, "gap_of_these_bands_eV": 5.57}, "structure": {"cell": {"a": 8.537}, "sites": [["Mg", "24d", 0, 0.25, 0.25], ["Sn", "4a", 0, 0, 0], ["O", "8c", 0.25, 0.25, 0.25], ["O", "24e", 0.2391, 0, 0]], "relaxed_in": "r²SCAN", "starting_structure": "a guess, made by putting other elements into a known structure and scaling its cell"}, "ground_state": {"method": "r²SCAN", "program": "dft", "energy_above_hull_meV_per_atom": 64, "magnetic_order": "none"}, "notes_on_the_results": {"notes": ["The bands are r²SCAN's, corrected by a fit to HSE06's own levels at 34 k-points. Near the edges the fit misses a point that is left out of it by about 1 meV, on average.", "The bands have a gap of 5.57 eV, against a gap of 4.66 eV in r²SCAN with spin–orbit coupling.", "Within 0.3 eV of their bottom, the conduction bands have minima at Γ (one valley).", "A null Seebeck coefficient at one doping is where the Fermi level would lie over 0.5 eV beyond the gap, which wasn't calculated."]}, "run_times": {"this_property": ["r²SCAN+SOC single point with band energies, 3 runs (15 atoms, 4×4×4 k-mesh): from 7 s (bands at 10 k-points) to 17 s (bands at 70 k-points) on 16 vCPUs (AMD EPYC), summing to 32 s.", "r²SCAN+SOC single point with band energies, 2 runs (15 atoms, 4×4×4 k-mesh): 14 s (bands at 4 k-points) and 16 s (bands at 5 k-points) on 4 vCPUs (AMD EPYC).", "Gaussian-process model of a hybrid's correction to the bands, 3 runs: 1 to 2 s each on 4 vCPUs, summing to 4 s.", "HSE06+SOC single point with band energies, 2 runs (15 atoms, 3×3×3 k-mesh, light settings): 57 s (bands at 12 k-points) and 62 s (bands at 18 k-points) on 16 vCPUs (AMD EPYC).", "BoltzTraP2, band interpolation and Boltzmann transport (15 atoms, 12 bands, 69 irreducible k-points): 6 s on 4 vCPUs (AMD EPYC).", "BoltzTraP2, band interpolation and search for valleys (15 atoms, 12 bands, 69 irreducible k-points): 3 s on 4 vCPUs (AMD EPYC).", "Together these used 43 vCPU-minutes."]}}